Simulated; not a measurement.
{"formula": "Sr4NiRh2C5", "space_group": "C2/m", "property": "orbital make-up of the electronic states", "method": {"name": "r²SCAN, with Löwdin's projections of the states", "program": "our DFT code", "known_error": "In our tests on 61 crystals, our DFT code and VASP agreed within 0.05 eV on a centre and 1 point on a share nine times in ten, but another choice of orbitals often changes a share by 10 to 60% of itself, and typically moves a centre by 0.1 eV, or by 0.3 for an early metal's d and 0.7 for a metal's p."}, "notes": ["Our DFT code projects the states on free atoms' orbitals, made orthogonal by Löwdin's method, and our own script averages over energy, so counts and shares are approximate.", "A shell's centre is the mean energy of the middle 80% of its filled states, over all its element's atoms, and its marks are the means around their 10% and 90% points. Its count includes its share of the bonds, so a formally empty shell has one too.", "Energies are from the Fermi level, and states are counted down to −12 eV, or −17 for C 2p. A shell may have gaps between its marks, so its centre is a mean and needn't be a level. Weight in a distant band can pull a mark far out, and the centre too.", "Densities of states are of both spins, and are converged to about 5%, except beside narrow peaks and in dips. Those at the Fermi level are averaged over about 0.1 eV, so beside a steep edge they take in its tail.", "The rest of the states lies in shells that aren't named, such as most elements' outer s, or in no orbital, as between the atoms. Most metals' empty p shells aren't projected on, so their neighbours' counts and shares take in part of that weight.", "The empty d shell of Sr is projected on for the shares, and not for the counts.", "The d shell of Sr is wide enough to take in part of the neighbours' states, so its weight at the Fermi level can be too high."], "structure": {"cell": {"a": 11.652, "b": 3.871, "c": 10.601, "beta": 111.11}, "sites": [["Sr", "4i", 0.0972, 0, 0.3984], ["Sr", "4i", 0.2553, 0, 0.8392], ["Ni", "2a", 0, 0, 0], ["Rh", "4i", 0.4599, 0, 0.1615], ["C", "2b", 0, 0.5, 0], ["C", "4i", 0.3321, 0, 0.3907], ["C", "4i", 0.3964, 0, 0.3145]], "relaxed_in": "r²SCAN", "starting_structure": "a calculated one from the Open Quantum Materials Database"}, "values": {"filled_shells": {"Ni 3d": {"electrons_per_atom": 8.8, "centre_eV": -1.63, "lower_mark_eV": -3.4, "upper_mark_eV": -0.7}, "Rh 4d": {"electrons_per_atom": 8.4, "centre_eV": -2.42, "lower_mark_eV": -5.2, "upper_mark_eV": -1.1}, "C 2p": {"electrons_per_atom": 3.4, "centre_eV": -4.57, "lower_mark_eV": -8.6, "upper_mark_eV": -2.0}}, "states_at_the_fermi_level_per_eV_per_atom": 0.39, "mean_states_per_eV_per_atom_in_ranges_from_the_fermi_level": {"−1.5 to 0 eV": 0.57, "−0.3 to 0 eV": 0.31, "0 to 0.3 eV": 0.43, "0 to 1.5 eV": 0.37}, "shares_at_the_fermi_level_percent": {"C 2p": 28, "Rh 4d": 24, "Sr 4d": 20, "Ni 3d": 16, "the rest": 12}, "states_at_the_fermi_level_per_eV_per_atom_of_its_element": {"Sr 4d": 0.24, "Ni 3d": 0.75, "Rh 4d": 0.57, "C 2p": 0.26}}, "ground_state": {"method": "r²SCAN", "program": "our DFT code", "energy_above_hull_meV_per_atom": 17, "magnetic_order": "none"}, "notes_on_the_results": {"notes": ["Within 1.5 eV of the Fermi level the density of states, per eV and atom and averaged over about 0.1 eV, is highest (1.23) at −1.45 eV. It stays above half of that from −1.73 to −1.23 eV, which reaches beyond those 1.5 eV. Within 1.5 eV of the Fermi level it is lowest (0.100) at +0.65 eV."]}, "run_times": {"this_property": ["Our DFT code, r²SCAN single point with density of states, 2 runs (12 atoms, 10×10×10 k-mesh, 18×18×18 k-mesh for the density of states): 2.5 to 2.6 min each on 16 vCPUs (AMD EPYC).", "Of these, the runs added for the analysis of the shells (methods run: r²SCAN) used 39 vCPU-minutes.", "Of these, the runs added for the analysis of the Fermi level (methods run: r²SCAN) used 42 vCPU-minutes.", "A calculation may also rest on runs that weren't added for it."]}}